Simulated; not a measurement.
{"formula": "Mg2Ni2In3", "space_group": "C2/m", "property": "orbital make-up of the electronic states", "method": {"name": "r²SCAN, with Löwdin's projections of the states", "program": "our DFT code", "known_error": "In our tests on 61 crystals, our DFT code and VASP agreed within 0.05 eV on a centre and 1 point on a share nine times in ten, but another choice of orbitals often changes a share by 10 to 60% of itself, and typically moves a centre by 0.1 eV, or by 0.3 for an early metal's d and 0.7 for a metal's p."}, "notes": ["Our DFT code projects the states on free atoms' orbitals, made orthogonal by Löwdin's method, and our own script averages over energy, so counts and shares are approximate.", "A shell's centre is the mean energy of the middle 80% of its filled states, over all its element's atoms, and its marks are the means around their 10% and 90% points. Its count includes its share of the bonds, so a formally empty shell has one too.", "Energies are from the Fermi level, and states are counted down to −12 eV, or −17 for In 5s and In 5p. A shell may have gaps between its marks, so its centre is a mean and needn't be a level. Weight in a distant band can pull a mark far out, and the centre too.", "Densities of states are of both spins, and are converged to about 5%, except beside narrow peaks and in dips. Those at the Fermi level are averaged over about 0.1 eV, so beside a steep edge they take in its tail.", "The rest of the states lies in shells that aren't named, such as most elements' outer s, or in no orbital, as between the atoms. Most metals' empty p shells aren't projected on, so their neighbours' counts and shares take in part of that weight.", "These states are calculated without spin–orbit coupling, which would split In 5p."], "structure": {"cell": {"a": 9.693, "b": 4.185, "c": 6.939, "beta": 111.79}, "sites": [["Mg", "4i", 0.3415, 0, 0.1858], ["Ni", "4i", 0.3721, 0, 0.8072], ["In", "2a", 0, 0, 0], ["In", "4i", 0.1362, 0, 0.4593]], "relaxed_in": "r²SCAN", "starting_structure": "a calculated one from the Alexandria database"}, "values": {"filled_shells": {"Ni 3d": {"electrons_per_atom": 9.0, "centre_eV": -1.73, "lower_mark_eV": -2.7, "upper_mark_eV": -1.0}, "In 5s": {"electrons_per_atom": 1.2, "centre_eV": -6.09, "lower_mark_eV": -9.0, "upper_mark_eV": -2.0}, "In 5p": {"electrons_per_atom": 2.6, "centre_eV": -3.36, "lower_mark_eV": -7.1, "upper_mark_eV": -0.7}}, "states_at_the_fermi_level_per_eV_per_atom": 0.3, "mean_states_per_eV_per_atom_in_ranges_from_the_fermi_level": {"−1.5 to 0 eV": 0.77, "−0.3 to 0 eV": 0.31, "0 to 0.3 eV": 0.29, "0 to 1.5 eV": 0.32}, "shares_at_the_fermi_level_percent": {"In 5p": 41, "Ni 3d": 30, "In 5s": 5, "the rest": 23}, "states_at_the_fermi_level_per_eV_per_atom_of_its_element": {"Ni 3d": 0.32, "In 5s": 0.039, "In 5p": 0.29}}, "ground_state": {"method": "r²SCAN", "program": "our DFT code", "energy_above_hull_meV_per_atom": 29, "magnetic_order": "none"}, "notes_on_the_results": {"notes": ["Within 1.5 eV of the Fermi level the density of states, per eV and atom and averaged over about 0.1 eV, is highest (2.08) at the lower end of that range. Within 1.5 eV of the Fermi level it is lowest (0.29) at +0.20 eV."]}, "run_times": {"this_property": ["Our DFT code, r²SCAN single point with density of states (7 atoms, 486 k-points, 2,890-point k-mesh for the density of states): 26 s on 16 vCPUs (AMD EPYC)."]}}